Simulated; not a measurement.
{"formula": "Y6AgTe5", "space_group": "C2/m", "property": "Bader charges", "method": {"name": "r²SCAN+rVV10, with Bader's analysis of the density", "program": "our DFT code", "known_error": "In our tests on over 100 crystals, our DFT code's and VASP's mean charges of an element differed by 0.01 e in the median, and by about 0.3 e at most, in perchlorates, where our DFT code's match a calculation with all the electrons."}, "notes": ["A Bader charge is not an oxidation state: in a salt it's usually smaller, and in an alloy it also counts how the atoms share the space.", "Our own script averages the atoms' charges, and gives any maximum of the density on a bond between two like atoms of a non-metal or metalloid to those atoms.", "Electrons between the atoms, as in an electride, count as an atom's unless the density has a maximum there.", "The values leave out spin–orbit coupling."], "values": {"mean_charges_e": {"Ag": -2.37, "Y": 1.67, "Te": -1.52}, "mean_basin_volumes_Å3": {"Ag": 38.1, "Y": 17.2, "Te": 40.7}}, "structure": {"cell": {"a": 7.515, "b": 12.983, "c": 7.494, "beta": 109.44}, "sites": [["Ag", "2a", 0, 0, 0], ["Y", "4i", 0.2323, 0, 0.7566], ["Y", "8j", 0.2343, 0.1572, 0.2347], ["Te", "2d", 0, 0.5, 0.5], ["Te", "4g", 0, 0.3357, 0], ["Te", "4h", 0, 0.1764, 0.5]], "relaxed_in": "r²SCAN+rVV10", "starting_structure": "a calculated one from the Alexandria database"}, "ground_state": {"method": "r²SCAN+rVV10", "program": "our DFT code", "energy_above_hull_meV_per_atom": 3, "magnetic_order": "none"}, "run_times": {"this_property": ["Our DFT code, r²SCAN+rVV10 single point with Bader charges (12 atoms, 288 k-points): 23 s on 16 vCPUs (AMD EPYC)."]}}